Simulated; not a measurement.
{"film": "amorphous In–Ga–Zn oxide (In:Ga:Zn = 2:3:1)", "defect": "one H in an oxygen vacancy", "method": "Plane-wave PAW DFT in VASP 6.6.1, with the potentials In_d, Ga_d_GW, Zn, O and H, at 450 eV, in a periodic amorphous cell of about 72 metal atoms, made self-consistent at the one k-point (¼, ¼, ¼). Each run begins with a rough one in PBEsol, which in a charged cell gives a BRMIX warning, as it starts from neutral atoms. Every run is a single point at a structure that r²SCAN relaxed in our DFT code, in a cell that a learned potential had quenched. A defect's structure is a minimum from a search about one site. It needn't be the lowest there, nor its charge the stable one. The cell has one defect for about 100 O, and a uniform background cancels any charge. Its O are matched to the perfect film's by the least movement, which also names any vacant site, and a distance from the defect is from the nearest of that site and its H. r²SCAN and LAK are meta-GGAs, and HSE06 is a screened hybrid. A shift is a core electron's binding energy, as XPS sees it, less its element's mean in the perfect cell. An initial-state shift has no hole, and is that of the depth of r²SCAN's 1s level, for the metals too. A shift with the hole comes from the cost in total energy of taking an electron from one atom's O 1s, In 3d, Ga 2p or Zn 2p shell and out of the cell, while the valence electrons relax, without spin, and the atoms and the other core electrons are held. That cost less the 1s level's depth is set against its mean over eight O, or two atoms of that metal, drawn at random from the perfect cell, and the difference is added to the initial-state shift. A defect's cell is aligned with the perfect one on the levels of the half of the atoms that lie furthest from the defect. The atoms described are any hydroxyl's O, the nearest metal to any H on metal and, where electrons are trapped, the nearby metal or pair of metals whose spheres gain most s electrons in r²SCAN. Beside an H, those must also match the metals that hold the electrons in our DFT code. If that leaves no O or no metal, the most changed one is added, which is that within 4 Å whose 1s level the defect moves most, up or down. In, Ga and Zn count as bonded to O within 2.65, 2.35 and 2.5 Å, and to H within 2.45, 2.2 and 2.25, and H to O within 1.3.", "film's_making": "The film is modelled by 8 cubic, periodic and stoichiometric cells of 174 atoms, with no surface and no hydrogen of their own. A learned potential cooled each from a melt, at 10 K/ps from 1,900 to 700 K, at no pressure. r²SCAN relaxed the cells to zero pressure, though a cube keeps a shear stress of about 1 GPa, and aged them: it put a vacancy (neutral, and +2) or a proton at each O, or a hydride beside each metal atom, relaxed, undid that and relaxed again, and kept any form that was over 0.04 eV lower with no O–O or metal–metal bond. A wider search can still find lower ones. A sputtered or ALD film isn't made so, and its structure may differ.", "known_errors": "An initial-state shift can have the wrong sign beside a defect: in our first 450 or so defects, r²SCAN's hole added 0.4 to 1.0 eV at a hydroxyl, and took 0.3 to 1.0 eV from a metal with trapped electrons, 0.2 ± 0.1 from a hydride's metal and 0.1 ± 0.2 from an O beside a vacancy. Beside a charged defect that was alone, with no free carriers, the shifts would be roughly 0.2 eV higher for each positive charge and lower for each negative one, which can be 100% of them, and that isn't added. The few drawn atoms leave the zero of the shifts with a hole unsure by about 0.04 eV, or 8% of a shift of 0.5 eV. In five defects' cells, a cutoff of 600 eV or four k-points moved r²SCAN's shifts by at most 0.01 eV, or 2% of their mean size. Between gases, such shifts were within about 5% of those of PySCF with all electrons, though each metal had only two or three gases. No larger cell was tried, and no second code has repeated a film.", "lab_check": "Against hydroxyls' measured O 1s shifts in eight crystalline hydroxides and oxyhydroxides, r²SCAN's were 14% (0.16 eV) off on average, mostly too small, which passes our bar of 25%. LAK's and HSE06's were 12% off. In amorphous InGaZnO₄, ZnGa₂O₄ and ZnAl₂O₄, seven separations of O 1s from a metal's line, less the same in that metal's own oxide, were 92% (0.23 eV) off in r²SCAN, which misses that bar, though the sources themselves scatter by 0.1 to 0.3 eV. The shifts of metal–metal bonds in GaSe and InSe had the right sign and were 33% too small, but are too few for a test. No shift at a vacancy or a hydride was checked.", "series": "XPS shifts: single H atoms in oxygen vacancies in amorphous In–Ga–Zn oxide (In:Ga:Zn = 2:3:1)", "cell": {"name": "cell 8, site 137", "atoms_with_no_defect": "In24 Ga36 Zn12 O102", "side_Å": 12.92, "film's_density_g/cm³": 5.81}, "charge": "+1", "hydrogen_is": "H on metal", "metals_about_the_vacant_site_in_the_perfect_film": "In2Ga2", "atoms_within_4_Å_of_the_defect_or_described_below,_by_their_numbers_in_this_cell,_xyz_in_Å": "the vacant site: 0.05 0.55 -0.15; H 173: 0.00 0.00 0.00; Ga 55: -0.98 -0.86 -0.93; O 112: 2.07 1.53 -0.55; In 9: 2.26 -0.31 0.40; Ga 26: 0.98 1.70 -2.00; O 148: -0.09 0.24 -2.57; O 77: -1.32 -2.20 0.65; O 76: 1.28 -1.51 1.82; O 78: -2.60 0.05 -0.71; In 4: -2.34 1.70 0.76; O 150: 2.16 -1.41 -1.42; O 136: -2.05 2.61 -1.11; O 84: -1.03 2.61 2.03; O 152: -1.14 -2.42 -1.91; In 1: 1.07 2.42 2.51; Ga 52: -2.30 -1.48 2.06; O 99: 2.63 1.05 2.09; Ga 49: 0.78 -0.69 3.36; O 108: 0.39 3.47 -2.17; In 5: 0.42 -3.42 1.23; O 90: -3.12 0.19 1.98; O 123: 1.73 3.73 0.99; O 167: -1.07 -1.30 3.50; O 133: 2.21 1.36 -3.37", "atoms": [{"line": "O 1s of atom 136", "is": "the most changed O within 4 Å", "neighbours_(and_how_many_O_each_metal_has)": "Ga at 1.87 Å (4 O), Ga at 1.88 Å (4 O), In at 2.09 Å (4 O)", "from_the_defect_Å": 3.1, "in_the_perfect_film": "Ga at 1.86 Å (4 O), Ga at 1.90 Å (5 O), In at 2.12 Å (5 O)", "moved_from_there_Å": 0.08, "initial-state_shift_in_r²SCAN_eV": 0.49, "of_which_the_change_from_the_perfect_film_eV": 0.3, "shift_with_the_hole_eV": {"r²SCAN": 0.45, "LAK": 0.47, "HSE06": 0.47}}, {"line": "Ga 2p of atom 55", "is": "the nearest metal to an H on metal", "neighbours": "O at 1.85, 1.87, 2.11 and 2.16 Å; H at 1.60 Å; nearest metal Ga at 3.30 Å", "from_the_defect_Å": 1.6, "in_the_perfect_film": "O at 1.86, 1.87, 1.94, 2.03 and 2.09 Å; nearest metal In at 3.03 Å", "moved_from_there_Å": 0.15, "initial-state_shift_in_r²SCAN_eV": 0.34, "of_which_the_change_from_the_perfect_film_eV": 0.08, "shift_with_the_hole_eV": {"r²SCAN": 0.18, "LAK": 0.19, "HSE06": 0.17}}], "other_atoms_within_4_Å": {"columns": "the atom (and its neighbours), its distance from the defect in Å, its initial-state shift in r²SCAN, and the change in that from the perfect film, in eV", "rows": ["O 112 (InGa2, was In2Ga2) 2.29 -0.30 0.17", "In 9 (5 O and 1 H, was 6 O) 2.31 -0.14 0.10", "Ga 26 (4 O, was 5 O) 2.37 0.31 -0.09", "O 148 (In2Ga2) 2.44 0.64 0.18", "O 77 (In2Ga2) 2.65 0.18 -0.13", "O 76 (In2Ga) 2.69 0.10 0.03", "O 78 (InGa2) 2.70 0.06 0.16", "In 4 (4 O, was 5 O) 2.81 0.63 0.52", "O 150 (In2Ga) 2.94 0.29 -0.02", "O 84 (In3) 3.19 -0.35 0.05", "O 152 (InGa2) 3.29 0.23 0.05", "In 1 (5 O) 3.41 -0.34 -0.01", "Ga 52 (4 O) 3.43 0.25 0.00", "O 99 (In2Ga) 3.45 -0.42 -0.05", "Ga 49 (4 O) 3.52 0.27 -0.05", "O 108 (Ga3) 3.57 0.84 0.18", "In 5 (5 O) 3.66 0.16 -0.03", "O 90 (In2Ga) 3.70 0.09 0.11", "O 123 (InGa2) 3.78 -0.71 -0.08", "O 167 (Ga2Zn2) 3.89 0.58 -0.06", "O 133 (In2Ga) 3.96 0.22 0.19"]}, "initial-state_shifts_in_r²SCAN_of_the_cell's_101_O": {"mean_change_from_the_perfect_film_of_the_15_within_4_Å_eV": 0.07, "greatest_eV": {"here": 0.95, "at_the_same_sites_in_the_perfect_film": 0.98}, "number_over_+0.8_eV": {"here": 4, "at_the_same_sites_in_the_perfect_film": 3}}, "rough_addition_to_the_shifts_beside_the_defect_if_it_were_alone,_with_no_background_or_free_carriers,_as_a_point_charge_in_the_film's_calculated_static_permittivity_eV": 0.2, "mean_seconds_for_one_hole_on_16_vCPUs,_with_the_last_two_starting_from_r²SCAN's_orbitals": {"the start in PBEsol": 282, "r²SCAN": 458, "LAK": 683, "HSE06": 3224}, "run_times": ["r²SCAN ground state, with core levels and field gradients, in VASP, 2 runs (174 atoms): 685 to 885 s each on 16 vCPUs (AMD EPYC, Intel Xeon).", "single points with a core hole in r²SCAN, then LAK, then HSE06, in VASP, 2 runs (174 atoms): 4,341 to 4,959 s each on 16 vCPUs (AMD EPYC, Intel Xeon).", "LAK ground state, with core levels and field gradients, in VASP (174 atoms): 811 s on 16 vCPUs (Intel Xeon).", "HSE06 ground state, with core levels and field gradients, in VASP (174 atoms): 2,652 s on 16 vCPUs (AMD EPYC)."]}